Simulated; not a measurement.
{"title": "Selective deposition: MoCl₅ [molybdenum pentachloride] on a layer of the inhibitor C₆H₆ [benzene] on bare W(110)", "layer": {"each_molecule_binds_by": "C₆H₆ → C₆H₅* + ½ H₂", "molecules_in_the_full_cell": 4, "molecules_per_nm2": 2.7, "note": "The layer is taken as given here, whether or not it would form and last at a process's temperature."}, "notation": "A star marks what is bound to the surface, and an inhibitor's group is written as its formula in square brackets.", "series": [{"series": "Selective deposition: MoCl₅ [molybdenum pentachloride] on a layer of C₆H₆ [benzene] on each surface", "what_changes": "the surface"}, {"series": "Selective deposition: each precursor on a layer of C₆H₆ [benzene] on bare W(110)", "what_changes": "the precursor"}, {"series": "Selective deposition: MoCl₅ [molybdenum pentachloride] on a layer of each inhibitor on bare W(110)", "what_changes": "the inhibitor"}], "method": {"slab": "The slab was cut from the bulk crystal, with 4 atomic layers. The lowest 2 are held at the bulk's places. Its pattern was then repeated in a wider cell. Learned potentials proposed the layer's packing. For this record DFT relaxed all but the 42 held atoms of the slab's 128 (W₈₄C₂₄H₂₀), in a periodic cell of 12.94 by 12.94 Å at 118° (1.48 nm²) that is 27.5 Å high. Those atoms and that height are the full layer's.", "dft": "Plane-wave PAW DFT, with a cutoff of 510 eV (around which the plane waves fade out), a 2×2 mesh of k-points shifted from Γ by 0.5 and 0.5 of a step, Gaussian smearing of 0.2 eV and a dipole correction. Each gas is one molecule in a box, at the same cutoff. Structures were converged on r²SCAN+rVV10's own forces, to 0.05 eV/Å, or at worst 0.1, unless a doubt says otherwise, by our optimiser, in which a learned potential only chooses the next point. Each energy is then a single point with a search for lower electronic states, magnetic ones included. The values in optB88-vdW and rev-vdW-DF2 are such single points on r²SCAN+rVV10's structures, and not those methods' own minima or saddles.", "search": "The structures were proposed by the potential PET-MAD (PET-MAD-S 1.6, learned from r²SCAN without spin), with D3(BJ) added. For binding, the whole precursor was dropped on the layer from up to 32 starts, and the lowest were briefly annealed with the layer. A reaction's own start counts as bound too, unless the potential's way in to it has a hump that would hinder it. A lower start behind such a hump is noted, or listed as a reaction if it binds by over 1.8 eV. Each search's energies count from the lowest, in DFT, of a few forms of the layer alone, among them any lower one that it had itself made. These reactions were searched, unless a note says otherwise: the sort that is fastest on the clean face and up to two others, at the roomiest places that the layer leaves, and the likeliest of a few sorts of attack on the inhibitor. For each, the precursor was lowered into the layer from up to 32 starts, held with its bonds half made, and annealed. The lowest structures were climbed to saddles, or scanned along those bonds. Where the top was low, the precursor was also drawn back out by stages, to look for a higher point on its way in. DFT then converged the best path's top and its products, but didn't follow the path between them. A saddle has a negative curvature in DFT along the reacting bonds, and may have soft unstable motions besides. Where none was reached, the top is a structure that springs held, without the springs' energy, which can lie above or below the true saddle. Where the way in has a top too, the values are for the one whose free energy at 500 K is estimated to be higher, and each rate takes whichever is higher by its own method and temperature. A second learned potential also annealed some of the best structures, and its structure is used where DFT found that clearly lower. A lower pose or path, or another reaction altogether, may exist.", "warnings": "The optimiser's points go through the program's interface for dynamics, which can warn of a trajectory's energy whenever the search jumps to an unrelated structure. A real change of electronic state at a given structure shows against its single point, and is then listed as a doubt.", "states": "All of these are r²SCAN+rVV10's, unless a key names another method. An atom's number is its place in the cell, and a bonded neighbour is any atom within about 1.3 times the sum of the covalent radii, which at a saddle can be a mere contact. Energies count from the surface before the step, with any arriving gas far away. Atoms' moments are Hirshfeld's. The dipole is the whole cell's, and is positive where its positive end is on top. The room above a site is the mean distance to the inhibitors' nearest heavy atom from points 1.5, 3 and 4.5 Å above it, each counted up to 6 Å. Positions are those of the precursor and the atoms that hold it, with the vacuum along +z.", "rates": "Rates are by transition-state theory, from each named method's energies on r²SCAN+rVV10's structures, with a value for each temperature. The spread is the range of the methods' logarithms. rev-vdW-DF2 and optB88-vdW are close kin, so their agreement shows little. Gases are ideal, with their translation, rigid rotation, symmetry number and spin. Vibrations from the clean face are r²SCAN+rVV10's harmonic ones for the same sort of state without the inhibitor, so they leave out any entropy that crowding takes. Estimated vibrations come from a rule of ours, which turns a gas's rigid motions into soft vibrations and is fitted to calculated ones, so their prefactors are only typical ones. On 919 calculated states, most of them outside that fit, it misses the free energy's thermal part by 12% on average (about 13-fold in a rate at 280 °C), and by far more with bulky ligands, so it's shifted to match a like calculated state where there is one. Every site is taken to cover 0.2 nm², to match the calculated one, to ignore its neighbours and to trap each molecule that strikes it while it's empty. Desorption follows from that by detailed balance. “At once” marks a constant over kT/h, about 10¹³ s⁻¹, where this theory fails and no spread is given. A reaction's rate is how fast an unreacted site is converted for good, if that were its only reaction. A product can fall back until its by-product leaves, or until a further step uses it up, which is assumed to take a second. Only the time that a site spends unreacted is counted, unless a reaction's note says otherwise, so a rate can exceed that step's. A reaction with no barrier, whose product lies below the bound molecule, is taken straight from the gas, with no wait as that molecule, so its rate is an upper limit. The rate includes the wait for a molecule, so it can't exceed the collisions, and methods that all reach that limit may still differ on the barrier. Tunnelling, other conformers and a weakly bound molecule's free gliding are left out, so the spread isn't the whole error. These are single steps on an ideal face, and not rates of growth."}, "known_errors": ["This method's transition states missed our check against measurements: r²SCAN+rVV10 put 18 of 19, mostly of small molecules on silicon and metals, lower against the gas than experiments do, and was off by 0.38 eV on average (76% of their mean size, or 3.7 decades in a rate at 250 °C), and rev-vdW-DF2 by 0.30 eV (59%). A second check judged r²SCAN+rVV10's mean errors by pass marks that we fixed beforehand. Its measurements are mostly of small molecules, and its desorptions mostly of weakly bound ones, near 200 K. The 55 free-energy barriers to desorption from metals were 22% off, mostly too high, which passes, but is no better than guessing one value for all (rev-vdW-DF2 was 30% off, mostly too low, and misses). Without Au and Ag r²SCAN+rVV10's error is 32%, which would miss. The 31 on bare oxides and graphite were 18% off, which passes (rev-vdW-DF2 was 29% off, and misses). The 20 prefactors of desorption were 1.5 decades off, mostly too high, which only just passes, but is no better than guessing one value for all. The 16 free-energy barriers to a first reaction on metals were 26% off, mostly too low, which misses (rev-vdW-DF2 was 26% off, mostly too low, and misses). The 14 free-energy barriers to a layer's decomposition on metals were 51% off, mostly too high, which misses, and is no better than guessing one value for all (rev-vdW-DF2 was 50% off, and misses). The worst was four times too high, in a perfect layer that left its fragments no free site, and 3 more layers gave no value. The 10 chances that a precursor reacts at a collision were 4.2 decades off, too high in 8, which misses, and is no better than guessing one value for all (rev-vdW-DF2 was 4.0 decades off, too high in 8, and misses). About half of those references are our estimates from the dose that saturates a face, whereas the calculation is for its best site. The 12 chances that H₂ or CH₄ reacts at a collision with a metal were 1.6 decades off, too high in 12, which passes (rev-vdW-DF2 was 1.0 decades off, too high in 10, and passes). The 43 full layers' densities were 27% off, which misses. On metals the outcome was right for 42 of 43 molecules that react on heating, and 18 of 27 that leave whole, which misses. Another 5 of its slowest cases hadn't ended. No rate was checked for a precursor of Mo, Ru or Hf, on a native oxide, or for any precursor on a layer.", "The layer is one packing in a small periodic cell, on an ideal slab, and a missing molecule repeats in every cell. A real layer has a range of gaps, and boundaries and dirt, and can spread aside to make room. A co-reactant can also change it, as by hydrolysing a silane's remaining ligands. So these numbers don't say whether a real film grows. No barrier in a layer has been checked against a measurement.", "Forty cases on layers were searched again, from another seed and with twice the effort. In r²SCAN+rVV10, 76 bound states moved by 0.06 eV on average (5% of the binding), and three were lower by 0.2 to 0.9 eV. 126 reactions' tops moved by 0.15 eV (13% of their mean distance from the gas's level): 12 were lower by 0.2 to 1.3 eV, and 14 higher by 0.2 to 1.0. So the fastest rate at 250 °C moved over a hundredfold on 17 of 75 faces. Both searches share their potentials and their rules for sites, and can miss the same path.", "Outside the rates, energies are electronic ones, extrapolated to no smearing, with no zero-point, thermal or entropy terms and no spin–orbit coupling. They hold for this slab and coverage, and the slab's size wasn't varied for this case.", "These are calculated steps on ideal slabs, and no forecast of whether or where a film grows, even where the methods agree. A rule that we built on such steps called 22 of 50 published cases of selective deposition rightly (44%), where always saying “no selectivity” gets 25."], "on_the_full_layer": {"the_layer_alone": {"room_above_the_roomiest_site_Å": 2.8, "work_function_eV": 3.51, "dipole_e_Å": 1.27}, "binding": {"doubts": ["Some of these results are doubtful; see the notes after them."], "value": {"quantity": "adsorption energy of the whole precursor, which is negative where it binds", "eV": {"r²SCAN+rVV10": -1.83, "optB88-vdW": -1.69, "rev-vdW-DF2": -1.44}, "agreement": "The slab's 3 methods with dispersion agree on the sign, and span 0.39 eV, or 21% of r²SCAN+rVV10's value."}, "held_by": "the charge that it has traded with the surface, with no bond or hydrogen bond, going by distances", "shortest_distances_Å": {"its Cl to an inhibitor's H": 2.58}, "height_of_its_Mo_above_the_undisturbed_layer's_highest_heavy_atom_Å": 3.0, "bader_charge_of_the_bound_molecule_e": -0.83, "notes_on_the_results": {"doubts": ["The whole precursor binds more strongly once it has entered between the inhibitors, which is listed as a reaction.", "The bound precursor is partly or wholly an ion, with no bond to the face or the layer. Such ions repel, so this binding holds only for about one to a cell, and doesn't show that they would fill the sites. No hybrid checked that transfer of charge, which semilocal functionals tend to overstate."]}}, "reactions": [{"sort": "scission of its Mo–Cl bond", "equation": "MoCl₅ → MoCl₄* + Cl*"}, {"sort": "the whole precursor's entry between the inhibitors, to bind there", "equation": "MoCl₅ → MoCl₅*, between the inhibitors"}], "not_searched": ["No attack on the inhibitor was searched, since none of the usual sorts suits it and this precursor."], "note_on_the_rates": "They have each molecule wait as the bound ion, whose coverage isn't known. For the gas meeting an empty site, which is an upper limit, the fastest has a log10 rate of 3.9 per site per second at 250 °C in r²SCAN+rVV10.", "rates": {"celsius": [250, 400, 550], "gas_pressure_Pa": 10, "log10_collisions_with_a_site_per_second": [4.1, 4.1, 4.0], "the_whole_molecule": {"vibrations": "estimated", "entropy_of_adsorption_J_per_mol_K_at_400_C_and_1_bar": -172, "desorption": {"log10_prefactor_per_second_at_400_C": 16.8, "arrhenius_activation_energy_eV_at_400_C": {"r²SCAN+rVV10": 1.69, "rev-vdW-DF2": 1.3, "optB88-vdW": 1.55}, "log10_rate_constant_per_second": {"r²SCAN+rVV10": [0.5, 4.2, 6.5], "rev-vdW-DF2": [4.3, 7.1, 8.9], "optB88-vdW": [1.9, 5.3, 7.3], "spread": [3.8, 2.9, 2.4]}}, "log10_share_of_sites_taken_if_it_did_not_react": {"r²SCAN+rVV10": [0.0, -0.4, -2.4], "rev-vdW-DF2": [-0.4, -3.0, -4.8], "optB88-vdW": [0.0, -1.2, -3.3], "spread": [0.4, 2.6, 2.4]}}, "reactions": [{"equation": "MoCl₅ → MoCl₄* + Cl*"}, {"equation": "MoCl₅ → MoCl₅*, between the inhibitors"}]}}, "on_the_layer_with_one_molecule_missing": {"the_layer_alone": {"room_above_the_roomiest_site_Å": 4.7, "work_function_eV": 3.68, "dipole_e_Å": 1.12}, "binding": {"value": {"quantity": "adsorption energy of the whole precursor, which is negative where it binds", "eV": {"r²SCAN+rVV10": -5.95, "optB88-vdW": -5.34, "rev-vdW-DF2": -5.43}, "agreement": "The slab's 3 methods with dispersion agree on the sign, and span 0.61 eV, or 10% of r²SCAN+rVV10's value."}, "held_by": "bonding of its Mo to the face's W and bonding of its Cl to the face's W", "shortest_distances_Å": {"its Cl to the face's W": 2.51, "its Mo to the face's W": 2.53}, "height_of_its_Mo_above_the_undisturbed_layer's_highest_heavy_atom_Å": -0.2, "bader_charge_of_the_bound_molecule_e": -1.92, "notes": ["In rev-vdW-DF2 the atoms' moments differ much from r²SCAN+rVV10's in the bound precursor."]}, "reactions": [{"sort": "scission of its Mo–Cl bond", "equation": "MoCl₅ → MoCl₄* + Cl*", "outcome": "DFT relaxed its product. The proposed top lay beyond that, and DFT found no saddle or crest near it.", "values": [{"quantity": "reaction energy with all the products on the surface, from the layer and the gas apart", "eV": {"r²SCAN+rVV10": -5.9, "optB88-vdW": -5.44, "rev-vdW-DF2": -5.39}, "agreement": "The slab's 3 methods with dispersion agree on the sign, and span 0.51 eV, or 9% of r²SCAN+rVV10's value."}], "states": [{"state": "the products on the surface", "energy_eV": -5.9, "lengths_Å": {"Mo118–Cl121": 2.81, "Mo118–W70": 3.15, "Cl121–W79": 2.62}, "height_of_its_Mo_above_the_undisturbed_layer's_highest_heavy_atom_Å": -0.2, "bonded_neighbours_Å": {"W70": "Cl122 2.43, 10 W at 2.71 to 3.22, Mo118 3.15", "W79": "Mo118 2.58, Cl121 2.62, 10 W at 2.67 to 3.21", "Mo118": "Cl120 2.32, Cl119 2.39, Cl123 2.45, Cl122 2.45, Cl121 2.81, W79 2.58, W75 2.97, W80 3.12, W70 3.15", "Cl121": "W83 2.53, W78 2.60, W79 2.62, Mo118 2.81"}, "bader_charges_e": {"W70": 0.3, "W79": 0.07, "Mo118": 1.18, "Cl121": -0.64}, "moments_muB": {"cell": 0.93, "W70": 0.01, "W79": -0.07, "Mo118": 0.92, "Cl121": 0.01}, "work_function_eV": 4.52, "dipole_e_Å": 0.44}], "notes_on_the_results": {"doubts": ["No top was located before its product, and none is given. A constrained structure beyond that product stands in for one in its rates, which would be about the same without it."]}}, {"sort": "the reaction of a pose as DFT relaxed it", "equation": "MoCl₅ → its products* (Mo–Cl parted)", "outcome": "A pose that the learned potential had reached from the gas, with springs keeping the precursor whole, reacted as DFT relaxed it. No barrier before that pose was searched for.", "values": [{"quantity": "reaction energy with all the products on the surface, from the layer and the gas apart", "eV": {"r²SCAN+rVV10": -6.42, "optB88-vdW": -5.67, "rev-vdW-DF2": -5.79}, "agreement": "The slab's 3 methods with dispersion agree on the sign, and span 0.75 eV, or 12% of r²SCAN+rVV10's value."}], "states": [{"state": "the products on the surface", "energy_eV": -6.42, "height_of_its_Mo_above_the_undisturbed_layer's_highest_heavy_atom_Å": -0.2, "bonded_neighbours_Å": {"Mo118": "Cl121 2.37, Cl123 2.40, Cl119 2.42, Cl122 2.45, Cl120 2.75, W79 2.60, W78 2.94, W83 3.00, W74 3.23"}, "bader_charges_e": {"Mo118": 1.16}, "moments_muB": {"cell": 0.91, "Mo118": 0.9}, "work_function_eV": 4.55, "dipole_e_Å": 0.41}], "positions_Å": {"the products on the surface": "W74 7.34 6.10 12.77; W75 4.45 10.31 12.59; W78 9.88 7.15 12.77; W79 7.10 8.74 12.60; W80 6.95 11.52 12.58; W83 9.63 9.87 12.69; Mo118 8.25 8.36 14.90; Cl119 7.17 6.22 15.24; Cl120 6.21 10.18 14.60; Cl121 10.32 7.26 15.23; Cl122 9.41 10.51 15.09; Cl123 7.76 8.67 17.23"}}], "not_searched": ["No further reaction was searched, since in the learned potential the precursor reacts freely with the face itself."], "note_on_the_rates": "The bound precursor hardly leaves at these temperatures, so its metal is taken up however slowly it then reacts.", "rates": {"celsius": [250, 400, 550], "gas_pressure_Pa": 10, "log10_collisions_with_a_site_per_second": [4.1, 4.1, 4.0], "the_whole_molecule": {"vibrations": "estimated", "entropy_of_adsorption_J_per_mol_K_at_400_C_and_1_bar": -207, "desorption": {"log10_prefactor_per_second_at_400_C": 18.7, "arrhenius_activation_energy_eV_at_400_C": {"r²SCAN+rVV10": 5.87, "rev-vdW-DF2": 5.35, "optB88-vdW": 5.26}, "log10_rate_constant_per_second": {"r²SCAN+rVV10": [-37.9, -25.3, -17.3], "rev-vdW-DF2": [-32.9, -21.4, -14.1], "optB88-vdW": [-32.0, -20.7, -13.6], "spread": [5.9, 4.6, 3.7]}}, "log10_share_of_sites_taken_if_it_did_not_react": {"r²SCAN+rVV10": [0.0, 0.0, 0.0], "rev-vdW-DF2": [0.0, 0.0, 0.0], "optB88-vdW": [0.0, 0.0, 0.0], "spread": [0.0, 0.0, 0.0]}}, "reactions": [{"equation": "MoCl₅ → MoCl₄* + Cl*", "note": "A constrained structure stands in for its transition state, so its rate is rough. By r²SCAN+rVV10 at 250 °C its product mostly falls back, so its rate rests on the assumed further step, and would be higher if that is quicker, as when its parts move apart on the metal or one of them desorbs.", "vibrations": "from the clean face and estimated", "log10_rate_per_site_per_second_if_it_were_the_only_reaction": {"r²SCAN+rVV10": [-0.1, 0.2, 0.3], "rev-vdW-DF2": [0.0, 0.2, 0.4], "optB88-vdW": [1.4, 1.3, 1.2], "spread": [1.5, 1.1, 0.9]}}, {"equation": "MoCl₅ → its products* (Mo–Cl parted)", "note": "No barrier was found on the path to its product, so its rate is an upper limit.", "vibrations": "estimated", "log10_chance_that_a_colliding_molecule_reacts_before_it_leaves": {"r²SCAN+rVV10": [0.0, 0.0, 0.0], "rev-vdW-DF2": [0.0, 0.0, 0.0], "optB88-vdW": [0.0, 0.0, 0.0], "spread": [0.0, 0.0, 0.0]}, "log10_rate_per_site_per_second_if_it_were_the_only_reaction": {"r²SCAN+rVV10": [4.1, 4.1, 4.0], "rev-vdW-DF2": [4.1, 4.1, 4.0], "optB88-vdW": [4.1, 4.1, 4.0], "spread": [0.0, 0.0, 0.0]}}]}}, "run_times": ["annealing of the layer with the learned potential PET-MAD and D3(BJ), 2 runs (117 to 128 atoms): 222 to 245 s each on 16 vCPUs (Intel Xeon).", "search for the precursor's poses on the layer with the learned potential PET-MAD and D3(BJ), 2 runs (123 to 134 atoms): 423 to 687 s each on 16 vCPUs (Intel Xeon).", "search for the precursor's reaction in the layer with the learned potential PET-MAD and D3(BJ), 2 runs (123 to 134 atoms): 1,586 to 2,842 s each on 16 vCPUs (Intel Xeon).", "r²SCAN+rVV10 relaxation of a molecule in the DFT code, with the learned potential PET-MAD choosing the steps (6 atoms): 102 s on 8 vCPUs (AMD EPYC).", "r²SCAN+rVV10 single point of a molecule in the DFT code, with a search for lower electronic states (6 atoms): 49 s on 8 vCPUs (AMD EPYC).", "r²SCAN+rVV10 relaxation, with the learned potential PET-MAD choosing the steps, 6 runs (123 to 134 atoms): 375 to 1,278 s each on 32 vCPUs (AMD EPYC, Intel Xeon).", "anneals by molecular dynamics, and relaxations with a learned potential, and not DFT, 4 runs (123 to 134 atoms): 151 to 163 s each on one shared H100.", "r²SCAN+rVV10 single point, with a search for lower electronic states, 9 runs (123 to 134 atoms): 255 to 969 s each on 32 vCPUs (AMD EPYC, Intel Xeon).", "r²SCAN+rVV10 relaxation, with the learned potential PET-MAD choosing the steps, 2 runs (117 to 128 atoms): 47 to 71 s each on 16 vCPUs (AMD EPYC).", "r²SCAN+rVV10 single point, with a search for lower electronic states, 2 runs (117 to 128 atoms): 772 to 2,565 s each on 16 vCPUs (AMD EPYC, Intel Xeon).", "r²SCAN+rVV10 held relaxation, with the learned potential PET-MAD choosing the steps (134 atoms): 572 s on 32 vCPUs (AMD EPYC).", "r²SCAN+rVV10 search for a saddle in the DFT code, with the learned potential PET-MAD choosing the steps, 2 runs (123 to 134 atoms): 914 to 2,538 s each on 32 vCPUs (AMD EPYC, Intel Xeon).", "rev-vdW-DF2 single point, with a search for lower electronic states, 2 runs (117 to 128 atoms): 906 to 1,524 s each on 16 vCPUs (Intel Xeon).", "optB88-vdW single point, with a search for lower electronic states, 2 runs (117 to 128 atoms): 410 to 465 s each on 16 vCPUs (AMD EPYC).", "rev-vdW-DF2 single point of a molecule in the DFT code, with a search for lower electronic states (6 atoms): 35 s on 8 vCPUs (AMD EPYC).", "optB88-vdW single point of a molecule in the DFT code, with a search for lower electronic states (6 atoms): 52 s on 8 vCPUs (AMD EPYC).", "rev-vdW-DF2 single point, with a search for lower electronic states, 9 runs (123 to 134 atoms): 199 to 1,223 s each on 32 vCPUs (AMD EPYC, Intel Xeon).", "optB88-vdW single point, with a search for lower electronic states, 9 runs (123 to 134 atoms): 165 to 690 s each on 32 vCPUs (AMD EPYC, Intel Xeon)."]}